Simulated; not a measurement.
{"formula": "C6H5OF", "space_group": "P2_1", "property": "band gap", "method": {"name": "HSE06, without phonons or spin–orbit coupling, but for the values that name the coupling", "program": "dft", "known_error": "In our tests on crystals of molecules or rare-gas atoms, HSE06's gap was 2 to 4.6 eV narrower than our G₀W₀'s and 3.8 narrower than one measured band gap, though 0.3 above one edge of absorption."}, "notes": ["HSE06's band edges were sought on its k-mesh, at points where the ground state's bands lie at or near their edges, and where its own levels pointed to a narrower gap. So a place that symmetry doesn't fix is usually taken from those bands, and is only rough.", "Coordinates of k are in the reciprocal axes of the conventional cell."], "values": {"band_gap_eV": 4.93, "gap_type": "indirect", "valence_top_at": "near k = (0.25, 0, −0.29)", "conduction_bottom_at": "zone-boundary point k = (0.5, 0, 0)", "least_direct_gap_eV": 4.98, "least_direct_gap_at": "near k = (0.32, 0, −0.25)", "band_gap_with_spin_orbit_eV": 4.93}, "structure": {"cell": {"a": 5.565, "b": 4.995, "c": 8.952, "beta": 106.48}, "sites": [["C", "2a", 0.0375, 0, 0.3484], ["C", "2a", 0.0994, 0.8705, 0.8939], ["C", "2a", 0.1387, 0.3817, 0.2102], ["C", "2a", 0.197, 0.4969, 0.7587], ["C", "2a", 0.2061, 0.1958, 0.3308], ["C", "2a", 0.2717, 0.6773, 0.8801], ["H", "2a", 0.0859, 0.8555, 0.4426], ["H", "2a", 0.1493, 1.0133, 0.9889], ["H", "2a", 0.2735, 0.5303, 0.1981], ["H", "2a", 0.4573, 0.666, 0.9609], ["H", "2a", 0.4801, 0.0471, 0.4918], ["O", "2a", 0.4408, 0.2135, 0.4315], ["F", "2a", 0.361, 0.3063, 0.7434]], "relaxed_in": "r²SCAN+rVV10", "starting_structure": "a measured one from the Crystallography Open Database"}, "ground_state": {"method": "r²SCAN+rVV10", "program": "dft", "energy_above_hull_meV_per_atom": 235, "band_gap_eV": 4.09, "magnetic_order": "none"}, "notes_on_the_results": {"notes": ["Spin–orbit coupling doesn't change the gap in r²SCAN on this structure, and so is taken not to change HSE06's.", "The remaining notes are on the crystal's structure and ground state.", "Its volume ends 6% smaller than in the measured structure from which it began. The calculation leaves out thermal and zero-point expansion."]}, "run_times": {"this_property": ["HSE06 single point with band energies (26 atoms, 24 k-points, bands at 6 k-points): 17 s on 16 vCPUs (AMD EPYC).", "r²SCAN single point (26 atoms, 36 k-points): 13 s on 4 vCPUs (AMD EPYC).", "r²SCAN single point (26 atoms, 180 k-points): 11 s on 16 vCPUs (AMD EPYC).", "r²SCAN single point with band energies, 2 runs (26 atoms, 36 k-points): 8 s (bands at 27 k-points) and 13 s (bands at 100 k-points) on 16 vCPUs (AMD EPYC).", "r²SCAN single point with band energies, 2 runs (26 atoms, 36 k-points): 16 s (bands at 10 k-points) and 17 s (bands at 20 k-points) on 4 vCPUs (AMD EPYC).", "r²SCAN+SOC single point with band energies (26 atoms, 36 k-points, with a search for the band edges over many further k-points): 37 s on 16 vCPUs (AMD EPYC).", "Together these used 26 vCPU-minutes.", "Of these, the runs added for a study of the band edges with spin–orbit coupling (methods run: r²SCAN, r²SCAN+SOC) used 21 vCPU-minutes.", "A calculation may also rest on runs that weren't added for it."]}}